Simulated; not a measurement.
{"material": "amorphous SiO₂/largely crystalline HfO₂ with an oxide layer of 75% Zr and 25% Ge", "family": "dipole layers between amorphous silica and largely crystalline hafnia", "design": {"dopant": "Zr", "codopant": "Ge", "share": 25}, "added_cations_1e14_per_cm2": {"Ge": 1.81, "Zr": 5.44}, "method": "Learned potentials made this structure. NEP89 quenched the two films, and PET-MAD relaxed them, and then, with every mass set to 25 u, melted the middle of the stack at 5000 K, held it at 3200 K for 4.5 ps, cooled it to 1400 K in 9 ps and then to 100 K, and relaxed it. r²SCAN at 500 eV (PAW, Γ point, dipole correction) then relaxed it for up to 12 steps, towards 0.12 eV/Å. Atoms tagged 0 stayed where the potentials put them, and those tagged 2 moved as one body. The undoped stacks' and crystalline oxides' values were calculated beforehand in the DFT code, with the same PAW files. A threshold shift is the vacuum step of a blank, which is the same stack with a layer of HfO₂, less this stack's.", "check_against_measurements": "This method missed its check: for six elements, differences between mean shifts were 0.32 V off, where 0.25 was allowed and predicting no change gives 0.44. That supports a large change's direction, and not its size. The other quantities are unchecked. No measured shift was compared for Ge. No measured shift was compared for Zr.", "limits": "There is no silicon channel, gate metal or fixed charge, and the layer was put at the interface by hand. The potentials have no explicit long-range electrostatics. PET-MAD's energies favour large dipoles more than r²SCAN's do, so it probably exaggerates differences between layers. The slab's free faces can set its gap. The melt's height is fixed by an assumed volume for each oxide, which the added thickness mostly repeats.", "note": "This is one small glass. Its step scatters from glass to glass by 0.6 to 1.2 V, depending on the layer, so only the mean of many is a prediction. A state's shares are as the DFT code divides it among the atoms, and another division would give other shares.", "zero_of_the_shifts": "The blank only adds HfO₂ to HfO₂, which should shift nothing, yet its vacuum step lies 0.26 ± 0.05 V from that of the stack with no layer, for an unknown cause. So the zero of these shifts is unsure by about that much, and those from the blank were mostly more negative than the measured ones. This layer's mean shift is negative from the blank and positive from the stack with no layer, so the calculation doesn't show which way it moves a threshold.", "threshold_shift_of_all_cells_V": {"mean": -0.097, "standard_error": 0.07, "cells": 127, "mean_from_the_stack_with_no_layer": 0.168}, "r2SCAN": {"vacuum_step_hafnia_less_silica_eV": -2.253, "slab_gap_eV": 3.582, "highest_filled_state_shares": {"O": 0.95, "Si": 0.04, "Hf": 0.0, "Zr": 0.01, "Ge": 0.0}, "lowest_empty_state_shares": {"O": 0.4, "Si": 0.0, "Hf": 0.3, "Zr": 0.3, "Ge": 0.0}, "threshold_shift_V": 0.791, "largest_force_left_eV_per_angstrom": 0.09, "dopants": {"Ge": {"effective_coordination_number": 3.9, "oxygen_bond_angstrom": 1.764, "share_of_its_oxygens_on_Si": 0.14, "share_of_its_oxygens_on_Hf": 0.71}, "Zr": {"effective_coordination_number": 5.2, "oxygen_bond_angstrom": 2.058, "share_of_its_oxygens_on_Si": 0.22, "share_of_its_oxygens_on_Hf": 0.74}}, "Si_O_Si_bridges": 44, "oxygens_on_one_Si": 8, "O_O_bonds": 0}, "structure_from_the_learned_potentials": {"cell_angstrom": [10.5, 10.5, 29.0], "elements": "O Si O O O O O O O O O O O Si Si Si O O Si Si O O O O Si Si O Si Si O Si O Si O O O O Si O Si Si O O O Si O O O O O Si O O O O O O O Si O Si O Si O O Si Si Si Si O O O Hf O O Hf Hf O O O O O O O O O O O O Hf O O O Hf O Hf O O O O O O Hf O Hf O O Hf Hf Hf O O Hf O O O Hf Hf O O O O Hf O Hf Hf O Hf O Hf O Hf O O Hf Hf O O O Hf O O O Hf Zr Zr Ge Zr Ge O O O Zr O O Zr O O O O O O O O O O O Zr", "tags": "011001110001000011001101111100011001001110000010100101100001111000110011111211222221112122211112112122211122112122221122112121221122211222111212111111111111111111111111", "positions_angstrom": [[9.02, 7.674, 6.015], [7.654, 5.359, 14.089], [3.136, 6.966, 10.77], [6.569, 7.898, 8.625], [5.704, 0.952, 7.667], [2.902, 8.845, 12.516], [8.538, 4.015, 14.05], [2.319, 1.834, 9.633], [7.184, 9.766, 6.078], [5.627, 4.313, 5.449], [6.888, 3.154, 7.334], [10.177, 5.703, 11.832], [9.786, 10.264, 5.975], [10.114, 6.482, 6.353], [3.222, 9.884, 6.296], [6.782, 3.162, 5.706], [9.701, 8.107, 12.765], [2.272, 6.456, 13.354], [4.653, 4.762, 6.715], [9.652, 3.538, 5.99], [5.744, 6.116, 10.36], [0.647, 7.614, 10.436], [3.261, 10.345, 7.847], [5.773, 2.815, 9.688], [5.863, 5.73, 11.912], [1.86, 6.739, 9.822], [2.293, 9.787, 10.078], [9.858, 7.309, 11.408], [9.175, 4.836, 8.612], [6.327, 1.685, 5.215], [5.993, 0.391, 6.143], [6.99, 9.79, 10.428], [2.093, 9.995, 11.68], [0.166, 2.249, 5.848], [3.303, 5.57, 6.29], [6.312, 5.05, 15.018], [5.41, 5.811, 7.681], [2.508, 6.942, 6.707], [2.618, 0.992, 12.094], [5.313, 2.829, 11.238], [7.774, 8.724, 9.408], [2.224, 7.022, 8.3], [3.272, 8.268, 6.215], [9.987, 6.098, 7.945], [8.67, 9.215, 6.506], [1.891, 0.118, 5.674], [8.612, 7.705, 10.381], [4.352, 3.371, 7.552], [5.867, 1.415, 11.769], [10.084, 5.055, 5.543], [0.534, 0.724, 6.378], [9.654, 4.098, 9.96], [1.067, 7.062, 5.996], [1.071, 3.25, 11.648], [5.876, 4.103, 12.042], [8.748, 9.251, 8.127], [8.274, 3.358, 5.134], [9.363, 3.619, 7.573], [5.638, 2.512, 8.14], [3.731, 3.151, 11.355], [6.608, 10.466, 11.905], [4.733, 6.609, 12.706], [0.368, 4.542, 10.907], [4.597, 10.316, 5.575], [0.81, 0.624, 8.007], [6.348, 6.304, 8.881], [2.377, 2.316, 11.186], [3.271, 7.244, 12.35], [2.168, 0.381, 8.897], [7.698, 5.417, 8.876], [7.251, 6.04, 12.669], [1.514, 5.158, 9.955], [2.497, 1.936, 15.618], [9.029, 9.022, 18.162], [7.393, 8.933, 20.201], [2.136, 0.818, 23.433], [2.083, 10.141, 19.619], [0.475, 6.19, 19.646], [3.885, 7.217, 23.865], [3.885, 10.024, 23.806], [7.384, 10.026, 23.814], [7.387, 1.967, 23.864], [3.885, 4.774, 23.811], [5.653, 8.955, 18.291], [7.299, 3.666, 20.228], [0.406, 0.933, 19.401], [9.125, 4.821, 21.857], [2.118, 3.84, 18.306], [9.134, 7.542, 22.05], [9.134, 0.82, 23.436], [5.634, 10.069, 21.852], [4.007, 1.121, 14.638], [8.613, 0.996, 17.74], [3.933, 2.457, 18.501], [0.428, 9.077, 20.232], [2.136, 6.069, 23.438], [7.428, 6.16, 19.997], [8.955, 6.316, 17.917], [9.124, 10.07, 21.852], [5.635, 1.295, 18.264], [7.383, 4.777, 23.819], [5.634, 4.821, 21.857], [5.636, 0.819, 23.437], [8.499, 6.519, 14.78], [5.702, 5.079, 19.798], [3.806, 8.838, 20.091], [3.885, 1.965, 23.863], [0.386, 3.405, 22.338], [0.486, 2.603, 18.276], [2.039, 5.091, 19.848], [2.133, 4.816, 21.855], [9.15, 3.575, 18.316], [3.887, 8.654, 22.335], [2.136, 2.29, 22.046], [5.635, 7.542, 22.052], [2.133, 10.065, 21.85], [4.08, 7.706, 18.302], [9.26, 5.134, 19.662], [0.383, 10.024, 23.803], [0.386, 7.217, 23.863], [2.404, 1.373, 17.682], [7.438, 0.938, 20.049], [0.386, 8.654, 22.334], [10.211, 1.553, 13.881], [7.385, 3.41, 22.341], [9.197, 10.242, 19.71], [7.387, 7.218, 23.866], [3.886, 3.406, 22.337], [0.385, 3.671, 20.21], [8.021, 9.967, 16.44], [0.387, 1.965, 23.863], [9.134, 6.071, 23.441], [5.638, 2.292, 22.052], [3.774, 6.198, 19.603], [5.607, 10.354, 19.769], [5.636, 6.07, 23.442], [9.135, 2.294, 22.05], [0.384, 4.775, 23.809], [1.269, 7.712, 15.764], [2.007, 5.77, 15.153], [4.014, 3.669, 20.18], [2.135, 7.539, 22.048], [1.968, 3.724, 14.599], [7.385, 8.659, 22.338], [10.339, 3.326, 14.541], [9.735, 10.095, 13.375], [4.983, 10.188, 14.523], [7.397, 2.368, 18.629], [2.299, 9.134, 15.968], [7.5, 8.053, 16.534], [3.506, 6.193, 16.549], [0.42, 2.506, 16.3], [7.448, 7.64, 18.527], [0.535, 10.125, 11.921], [5.721, 6.359, 18.005], [5.106, 4.916, 16.509], [9.482, 9.331, 15.323], [2.518, 9.009, 17.805], [0.162, 5.402, 15.662], [7.999, 0.126, 12.681], [5.802, 3.829, 18.161], [5.557, 9.665, 12.914], [3.741, 0.885, 19.888], [6.436, 0.009, 15.442], [3.987, 8.92, 15.404], [1.608, 0.07, 15.373], [3.983, 3.217, 16.484], [9.59, 7.208, 16.146]]}, "structure_after_r2SCAN": {"cell_angstrom": [10.5, 10.5, 29.0], "elements": "O Si O O O O O O O O O O O Si Si Si O O Si Si O O O O Si Si O Si Si O Si O Si O O O O Si O Si Si O O O Si O O O O O Si O O O O O O O Si O Si O Si O O Si Si Si Si O O O Hf O O Hf Hf O O O O O O O O O O O O Hf O O O Hf O Hf O O O O O O Hf O Hf O O Hf Hf Hf O O Hf O O O Hf Hf O O O O Hf O Hf Hf O Hf O Hf O Hf O O Hf Hf O O O Hf O O O Hf Zr Zr Ge Zr Ge O O O Zr O O Zr O O O O O O O O O O O Zr", "tags": "011001110001000011001101111100011001001110000010100101100001111000110011111211222221112122211112112122211122112122221122112121221122211222111212111111111111111111111111", "positions_angstrom": [[9.02, 7.674, 6.015], [8.009, 5.296, 13.924], [3.235, 7.031, 10.731], [6.569, 7.898, 8.625], [5.704, 0.952, 7.667], [3.116, 8.888, 12.514], [8.922, 3.972, 13.828], [2.273, 1.839, 9.662], [7.184, 9.766, 6.078], [5.627, 4.313, 5.449], [6.888, 3.154, 7.334], [10.222, 5.758, 11.814], [9.786, 10.264, 5.975], [10.114, 6.482, 6.353], [3.222, 9.884, 6.296], [6.782, 3.162, 5.706], [9.648, 8.172, 12.666], [2.436, 6.464, 13.271], [4.653, 4.762, 6.715], [9.652, 3.538, 5.99], [5.77, 6.074, 10.36], [0.702, 7.638, 10.419], [3.261, 10.345, 7.847], [5.797, 2.827, 9.683], [5.989, 5.701, 11.902], [1.927, 6.761, 9.836], [2.417, 9.822, 10.095], [9.88, 7.338, 11.343], [9.175, 4.836, 8.612], [6.327, 1.685, 5.215], [5.993, 0.391, 6.143], [7.06, 9.819, 10.365], [2.257, 10.02, 11.699], [0.166, 2.249, 5.848], [3.303, 5.57, 6.29], [6.718, 4.948, 14.906], [5.41, 5.811, 7.681], [2.508, 6.942, 6.707], [2.688, 1.044, 12.135], [5.34, 2.832, 11.231], [7.79, 8.716, 9.377], [2.224, 7.022, 8.3], [3.272, 8.268, 6.215], [9.987, 6.098, 7.945], [8.67, 9.215, 6.506], [1.891, 0.118, 5.674], [8.639, 7.677, 10.311], [4.352, 3.371, 7.552], [5.841, 1.386, 11.732], [10.084, 5.055, 5.543], [0.534, 0.724, 6.378], [9.708, 4.124, 9.958], [1.067, 7.062, 5.996], [1.105, 3.298, 11.712], [5.929, 4.078, 12.066], [8.748, 9.251, 8.127], [8.274, 3.358, 5.134], [9.363, 3.619, 7.573], [5.638, 2.512, 8.14], [3.759, 3.187, 11.323], [6.735, 10.517, 11.824], [4.899, 6.635, 12.694], [0.406, 4.583, 10.915], [4.597, 10.316, 5.575], [0.81, 0.624, 8.007], [6.348, 6.304, 8.881], [2.406, 2.345, 11.2], [3.444, 7.281, 12.304], [2.168, 0.381, 8.897], [7.698, 5.417, 8.876], [7.435, 5.977, 12.559], [1.597, 5.178, 10.012], [2.902, 1.911, 15.505], [9.473, 8.903, 18.044], [7.85, 8.859, 20.079], [2.595, 0.762, 23.303], [2.525, 10.091, 19.495], [0.9, 6.119, 19.52], [4.344, 7.16, 23.734], [4.344, 9.968, 23.675], [7.843, 9.969, 23.683], [7.846, 1.911, 23.733], [4.344, 4.718, 23.68], [6.121, 8.9, 18.154], [7.747, 3.6, 20.106], [0.851, 0.856, 19.268], [9.584, 4.765, 21.727], [2.566, 3.794, 18.177], [9.593, 7.486, 21.919], [9.593, 0.764, 23.305], [6.093, 10.013, 21.721], [4.41, 1.06, 14.565], [9.043, 0.879, 17.663], [4.38, 2.389, 18.38], [0.88, 9.012, 20.106], [2.594, 6.012, 23.307], [7.864, 6.084, 19.894], [9.373, 6.209, 17.792], [9.583, 10.013, 21.721], [6.082, 1.225, 18.148], [7.842, 4.72, 23.688], [6.093, 4.764, 21.726], [6.095, 0.763, 23.307], [8.877, 6.445, 14.607], [6.134, 5.016, 19.668], [4.285, 8.778, 19.963], [4.344, 1.908, 23.733], [0.845, 3.349, 22.207], [0.949, 2.535, 18.14], [2.475, 5.042, 19.714], [2.592, 4.76, 21.725], [9.591, 3.475, 18.21], [4.346, 8.598, 22.204], [2.595, 2.234, 21.915], [6.094, 7.485, 21.922], [2.592, 10.009, 21.72], [4.531, 7.658, 18.158], [9.694, 5.048, 19.526], [0.842, 9.968, 23.673], [0.845, 7.16, 23.733], [2.831, 1.331, 17.582], [7.879, 0.874, 19.954], [0.845, 8.597, 22.203], [10.482, 1.491, 13.85], [7.844, 3.354, 22.21], [9.648, 10.158, 19.57], [7.846, 7.162, 23.735], [4.345, 3.349, 22.207], [0.844, 3.606, 20.082], [8.386, 9.868, 16.386], [0.846, 1.909, 23.732], [9.593, 6.015, 23.31], [6.097, 2.236, 21.921], [4.209, 6.145, 19.464], [6.052, 10.286, 19.64], [6.095, 6.014, 23.311], [9.594, 2.237, 21.919], [0.843, 4.719, 23.678], [1.638, 7.662, 15.706], [2.374, 5.715, 15.062], [4.468, 3.611, 20.053], [2.594, 7.483, 21.917], [2.37, 3.686, 14.459], [7.844, 8.603, 22.207], [10.726, 3.289, 14.36], [9.808, 10.116, 13.27], [5.344, 10.11, 14.478], [7.844, 2.291, 18.526], [2.658, 9.09, 15.895], [7.924, 7.936, 16.428], [3.913, 6.133, 16.433], [0.851, 2.505, 16.174], [7.894, 7.541, 18.425], [0.697, 10.06, 11.928], [6.153, 6.294, 17.889], [5.516, 4.855, 16.392], [9.813, 9.303, 15.21], [2.941, 8.948, 17.717], [0.535, 5.34, 15.538], [8.148, 0.334, 12.513], [6.242, 3.764, 18.036], [5.84, 9.59, 12.863], [4.192, 0.824, 19.766], [6.825, -0.089, 15.357], [4.36, 8.852, 15.368], [1.998, 0.051, 15.347], [4.406, 3.153, 16.375], [9.95, 7.14, 15.994]]}, "run_times": ["melt and quench of 2 cells with the learned potential PET-MAD, 64 runs (168 atoms): 2,061 to 4,903 s each on 4 vCPUs (AMD EPYC, Intel Xeon).", "r²SCAN relaxation, 128 runs (168 atoms): 101 to 600 s each on 16 vCPUs (AMD EPYC, Intel Xeon).", "HSE06 single point, 4 runs (168 atoms): 434 to 776 s each on 16 vCPUs (AMD EPYC, Intel Xeon)."]}